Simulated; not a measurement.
{"formula": "La3NpO6Cl3", "space_group": "P6_3/m", "property": "magnetic ordering temperature, exchange couplings and magnons", "method": {"name": "r²SCAN+U (U = 1 eV on Np) fit to collinear orders' energies, with a classical Monte Carlo", "program": "The DFT code and UppASD 6.0.2", "known_error": "Our tests had too few crystals with such spins to give its error."}, "notes": ["These values belong to the calculated collinear order, which may well not be the real one, and another order would have others.", "The couplings are from the energies of collinear orders, with the relaxed crystal held. 8 runs were made, in cells of up to 52 atoms. The k-meshes have 12 to 36 points.", "The Curie–Weiss temperature is much rougher than an ordering temperature, and can have the wrong sign where couplings compete.", "With the same couplings, quantum spins S would have mean-field and Curie–Weiss temperatures (S + 1)/S times as large as these classical ones.", "With a U the couplings and magnons may still be too strong. Classical spins order too low, which can hide that in the temperature.", "The remaining notes are on the crystal's structure and ground state.", "The ground state's moments on neptunium are the spins alone, without the orbital moments that spin–orbit coupling brings. The real moments on neptunium, and their order, may be quite different, or they may vanish.", "r²SCAN+U can choose the wrong magnetic order, or give one to a crystal that really has none."], "caution": "Some of these results are doubtful; see the notes after them.", "structure": {"cell": {"a": 9.547, "c": 5.605}, "sites": [["La", "6h", 0.4036, 0.0899, 0.25], ["Np", "2c", "1/3", "2/3", 0.25], ["O", "12i", 0.1546, 0.5196, 0.0087], ["Cl", "6h", 0.0544, 0.8089, 0.25]], "relaxed_in": "r²SCAN+U (U = 1 eV on Np)", "starting_structure": "a guess, made by putting other elements into another crystal's structure, and relaxing or resizing it with learned potentials"}, "values": {"neel_temperature_K": null}, "ground_state": {"method": "r²SCAN+U", "program": "dft", "energy_above_hull_meV_per_atom": 0, "magnetic_order": "antiferromagnetic", "kind_of_order_is_decided_in_this_method": false}, "notes_on_the_results": {"notes": ["Because of the f moments of Np, none of the figures below is given as a value.", "They are fitted to E = −Σ J e·e over pairs of unit vectors, so a positive J favours parallel spins. There are 2 couplings, out to 6.2 Å, which take in those of longer bonds. The fit misses the energies by 0.01 meV per spin, where those energies span 0.47 meV per spin. The spins are Np 1.0 μB, by the orders' net moments. Spin–orbit coupling is left out, and the functional describes the f moments of Np badly, so what follows may be far from the truth.", "The chief couplings in meV, each with the first atom's number of such neighbours and how their spins lie: Np–Np +0.21 (2 at 5.60 Å, parallel), −0.02 (6 at 6.18 Å, opposed).", "All of one atom's couplings add up to: Np +0.54 meV. In such a sum each counts as positive where it favours this order. In the model, parallel spins lie 0.12 meV per spin above this order, with the structure held.", "In the model this order is stable against every small turn, so no spiral, canting or other order lies lower.", "In a classical Monte Carlo (UppASD) it orders at 1.1 K, against 2.1 K in mean field. The Curie–Weiss temperature is +1.1 K for these classical spins.", "Magnons, by UppASD's linear spin-wave theory without anisotropy: their band is 1.9 meV wide, and long waves travel at 0.40 km/s in the fastest direction and 0.15 in the slowest.", "The remaining notes are on the crystal's structure and ground state.", "The magnetic order is undecided, since the lowest states are too close to rank with confidence."]}, "run_times": {"this_property": ["r²SCAN+U single point, 2 runs (26 atoms, 36 k-points, spin-polarised): 2.0 to 3.1 min each on 4 vCPUs (Intel Xeon).", "r²SCAN+U single point, 6 runs (52 atoms, spin-polarised): from 76 s (18 k-points) to 2.8 min (12 k-points) on 16 vCPUs, summing to 12 min.", "UppASD, classical Heisenberg Monte Carlo temperature scan with the model's ground state and spin waves (2 spins and 8 couplings per cell, supercells of some thousands of spins): 13 s on 16 vCPUs (Intel Xeon).", "Together these used 3.5 vCPU-hours."]}}